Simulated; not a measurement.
{"formula": "RuSbS", "space_group": "P2_1/c", "property": "infrared spectrum", "method": {"name": "r²SCAN, from the harmonic vibrations at Γ and the Born charges", "program": "dft", "known_error": "In our tests of r²SCAN on 200 measured infrared and Raman lines of 41 crystals, half of the frequencies were within 1.6% and nine in ten within 7%, soft ones worst, but no intensity was compared with a measurement."}, "notes": ["By symmetry, the optical modes are 9Ag + 9Bg, seen in Raman spectra alone; and 8Au + 7Bu, seen in infrared spectra alone.", "The lines are at their harmonic, transverse frequencies. Stability away from Γ wasn't calculated. Intensities are areas, averaged over directions and for a mole of the formula as it's written. A relative one has the largest as 100, and is null where symmetry forbids the line. Brackets give the direction of the field that is absorbed. Only the main shares of the kinetic energy are given. A line with no motion named may still stretch bonds.", "The values leave out spin–orbit coupling."], "caution": "Some of these results are doubtful; see the notes after them.", "values": {"infrared_active_lines": 15, "strongest_line_cm-1": 308, "its_intensity_km_per_mol": 288, "total_intensity_km_per_mol": 1593, "highest_polar_longitudinal_frequency_cm-1": 411, "lines": [{"frequency_cm-1": 109, "symmetry": "Ag", "relative_intensity": null, "raman_active": true, "kinetic_energy": "Sb 84%"}, {"frequency_cm-1": 115, "symmetry": "Bg", "relative_intensity": null, "raman_active": true, "kinetic_energy": "Sb 78%"}, {"frequency_cm-1": 131, "symmetry": "Au (∥ b)", "relative_intensity": 0, "raman_active": false, "kinetic_energy": "Sb 66%, Ru 30%"}, {"frequency_cm-1": 136, "symmetry": "Au (∥ b)", "relative_intensity": 10, "raman_active": false, "kinetic_energy": "Sb 82%"}, {"frequency_cm-1": 140, "symmetry": "Ag", "relative_intensity": null, "raman_active": true, "kinetic_energy": "Sb 71%, Ru 27%"}, {"frequency_cm-1": 142, "symmetry": "Bg", "relative_intensity": null, "raman_active": true, "kinetic_energy": "Sb 66%, Ru 29%"}, {"frequency_cm-1": 163, "symmetry": "Ag", "relative_intensity": null, "raman_active": true, "kinetic_energy": "Sb 88%"}, {"frequency_cm-1": 164, "symmetry": "Bu (⊥ b)", "relative_intensity": 24, "raman_active": false, "kinetic_energy": "Sb 87%"}, {"frequency_cm-1": 166, "symmetry": "Bg", "relative_intensity": null, "raman_active": true, "kinetic_energy": "Sb 79%, Ru 18%"}, {"frequency_cm-1": 192, "symmetry": "Bu (⊥ b)", "relative_intensity": 68, "raman_active": false, "kinetic_energy": "Sb 53%, Ru 40%"}, {"frequency_cm-1": 194, "symmetry": "Au (∥ b)", "relative_intensity": 9, "raman_active": false, "kinetic_energy": "Ru 83%"}, {"frequency_cm-1": 204, "symmetry": "Au (∥ b)", "relative_intensity": 27, "raman_active": false, "kinetic_energy": "Ru 54%, Sb 43%"}, {"frequency_cm-1": 206, "symmetry": "Ag", "relative_intensity": null, "raman_active": true, "kinetic_energy": "Ru 60%, Sb 22%, S 18%"}, {"frequency_cm-1": 206, "symmetry": "Bu (⊥ b)", "relative_intensity": 19, "raman_active": false, "kinetic_energy": "Ru 87%"}, {"frequency_cm-1": 210, "symmetry": "Bg", "relative_intensity": null, "raman_active": true, "kinetic_energy": "Ru 57%, Sb 31%"}, {"frequency_cm-1": 212, "symmetry": "Ag", "relative_intensity": null, "raman_active": true, "kinetic_energy": "Ru 70%, Sb 28%"}, {"frequency_cm-1": 216, "symmetry": "Au (∥ b)", "relative_intensity": 43, "raman_active": false, "kinetic_energy": "Ru 51%, Sb 43%"}, {"frequency_cm-1": 217, "symmetry": "Bu (⊥ b)", "relative_intensity": 94, "raman_active": false, "kinetic_energy": "Sb 49%, Ru 48%"}, {"frequency_cm-1": 222, "symmetry": "Bg", "relative_intensity": null, "raman_active": true, "kinetic_energy": "Ru 68%, Sb 30%"}, {"frequency_cm-1": 260, "symmetry": "Ag", "relative_intensity": null, "raman_active": true, "kinetic_energy": "Ru 86%"}, {"frequency_cm-1": 260, "symmetry": "Bg", "relative_intensity": null, "raman_active": true, "kinetic_energy": "Ru 90%"}, {"frequency_cm-1": 299, "symmetry": "Ag", "relative_intensity": null, "raman_active": true, "kinetic_energy": "S 71%, Ru 28%", "motion": "stretches Ru–S"}, {"frequency_cm-1": 303, "symmetry": "Bg", "relative_intensity": null, "raman_active": true, "kinetic_energy": "S 79%, Ru 20%", "motion": "stretches Ru–S"}, {"frequency_cm-1": 308, "symmetry": "Au (∥ b)", "relative_intensity": 0, "raman_active": false, "kinetic_energy": "S 92%", "motion": "stretches Ru–S"}, {"frequency_cm-1": 308, "symmetry": "Bu (⊥ b)", "relative_intensity": 100, "raman_active": false, "kinetic_energy": "S 83%, Ru 16%", "motion": "stretches Ru–S"}, {"frequency_cm-1": 311, "symmetry": "Ag", "relative_intensity": null, "raman_active": true, "kinetic_energy": "S 91%"}, {"frequency_cm-1": 330, "symmetry": "Au (∥ b)", "relative_intensity": 44, "raman_active": false, "kinetic_energy": "S 88%"}, {"frequency_cm-1": 334, "symmetry": "Bu (⊥ b)", "relative_intensity": 12, "raman_active": false, "kinetic_energy": "S 95%"}, {"frequency_cm-1": 345, "symmetry": "Bg", "relative_intensity": null, "raman_active": true, "kinetic_energy": "S 91%"}, {"frequency_cm-1": 368, "symmetry": "Ag", "relative_intensity": null, "raman_active": true, "kinetic_energy": "S 97%", "motion": "stretches Ru–S"}, {"frequency_cm-1": 386, "symmetry": "Au (∥ b)", "relative_intensity": 31, "raman_active": false, "kinetic_energy": "S 84%, Ru 16%", "motion": "stretches Ru–S"}, {"frequency_cm-1": 396, "symmetry": "Bu (⊥ b)", "relative_intensity": 73, "raman_active": false, "kinetic_energy": "S 84%, Ru 15%", "motion": "stretches Ru–S"}, {"frequency_cm-1": 409, "symmetry": "Bg", "relative_intensity": null, "raman_active": true, "kinetic_energy": "S 96%", "motion": "stretches Ru–S"}]}, "structure": {"cell": {"a": 6.221, "b": 6.158, "c": 6.232, "beta": 111.59}, "sites": [["Ru", "4e", 0.204, 0.0124, 0.1974], ["Sb", "4e", 0.3506, 0.6287, 0.1291], ["S", "4e", 0.1471, 0.1321, 0.8204]], "relaxed_in": "r²SCAN", "starting_structure": "a calculated one from the Materials Project"}, "ground_state": {"method": "r²SCAN", "program": "dft", "energy_above_hull_meV_per_atom": 0, "magnetic_order": "none"}, "notes_on_the_results": {"notes": ["The second strongest line, at 217 cm⁻¹, is 94% as strong as the strongest, so a small error could make them change places.", "The Born charges, as means over directions and each element's atoms, are −5.59 for Ru, 3.64 for Sb and 1.95 for S.", "The remaining notes are on the crystal's structure and ground state.", "Without spin–orbit coupling, a narrow gap in r²SCAN of a compound of Sb, Te, Hg or Tl can be too wide as well as too narrow."]}, "run_times": {"this_property": ["r²SCAN DFPT Γ-point phonons, permittivity and Born charges with their ground state (12 atoms, 5×5×5 k-mesh, 5×5×5 k-mesh for the density and further k-points of its own for the field's response): 84 s on 16 vCPUs (AMD EPYC)."]}}